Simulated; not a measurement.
{"formula": "WCl4", "space_group": "C2/m", "property": "relaxed structure and ground state", "method": {"name": "AM05", "program": "VASP 6.6.1", "in_general": "The crystal is relaxed with density functional theory in VASP, a plane-wave PAW code, using AM05, a GGA functional, with spin. DFT starts from a learned potential's guess (PET-MAD or PET-OMat) where that lies near the starting structure, and from the starting structure too where the guess goes far. A few collinear magnetic orders are tried wherever a moment survives, and the relaxation keeps the starting symmetry unless such an order lowers it. All this is at 0 K, for perfectly ordered crystals, without zero-point energy, spin–orbit coupling, a Hubbard U or long-range dispersion forces. VASP gives the energies, forces and stresses, and our own optimiser moves the atoms and the cell, with the stress corrected for the finite cutoff."}, "caution": "Some of these results are doubtful; see the notes after them.", "values": {"volume_Å3_per_atom": 49.68, "density_g_per_cm3": 2.18, "band_gap_eV": 0.42, "least_direct_gap_eV": 0.48, "magnetic_order": "none"}, "structure": {"cell": {"a": 17.699, "b": 6.436, "c": 11.463, "beta": 130.45}, "sites": [["W", "4g", 0, 0.2051, 0], ["Cl", "4i", 0.1446, 0, 0.1416], ["Cl", "4i", 0.3797, 0, 0.8821], ["Cl", "8j", 0.0032, 0.2374, 0.2011]], "relaxed_in": "AM05", "starting_structure": "a calculated one from the Materials Project", "before_relaxation": {"space_group": "C2/m", "cell": {"a": 12.186, "b": 6.467, "c": 8.289, "beta": 130.82}, "sites": [["W", "4g", 0, 0.2036, 0], ["Cl", "4i", 0.212, 0, 0.1833], ["Cl", "4i", 0.3233, 0, 0.8472], ["Cl", "8j", 0.0216, 0.2383, 0.295]]}}, "notes_on_the_results": {"notes": ["Relaxed WCl₄: space group C2/m, which is within 0.1 Å of space group Immm, 10 atoms in the primitive cell, 49.68 Å³ per atom, 2.18 g/cm³", "Neighbours: W has 6 Cl (2 at 2.28, 2 at 2.35 and 2 at 2.50 Å) and 1 W at 2.64 Å [WCl₆ octahedron, angles 81 to 112°]. Cl1 has 2 W at 2.35 Å (68° apart). Cl2 has 2 W at 2.50 Å (99° apart). Cl3 has 1 W at 2.28 Å.", "The strongest bonds, judged by their lengths, form chains, and the shortest contact between those is Cl–Cl at 6.13 Å.", "DFT ends in this structure from a learned potential's guess, which lay near the starting structure.", "Elemental Cl couldn't be calculated in AM05, so there is no formation energy.", "Magnetism: no moments. No lower state came from starting with parallel or opposed spins.", "Band gap (AM05): 0.42 eV, indirect, from the zone-boundary point k = (0.5, 0.5, 0) to the zone-boundary point k = (0, 0, 0.5). The least direct gap is 0.48 eV, at a point near k = (1, 0.33, 0). Here k is in the reciprocal axes of the conventional cell."], "on_the_method": {"caveats": ["Its layers, chains or molecules are all but unbound in this functional, so its volume probably depends on where the relaxation stopped."]}}, "run_times": {"this_calculation": ["VASP, AM05 single point, 4 runs (10 atoms): from 64 s (24 k-points, spin-polarised, light settings) to 7.3 min (80 k-points) on 16 vCPUs, summing to 17 min.", "The learned potential PET-OMat, finite-difference Hessian to precondition DFT's relaxation, 4 runs (10 atoms): 8 to 11 s each on 4 vCPUs (AMD EPYC), summing to 38 s.", "VASP, AM05 relaxation, 4 runs (10 atoms): from 3.7 min (24 k-points, 6 steps) to 18 min (24 k-points, 10 steps) on 16 vCPUs, summing to 37 min.", "VASP, AM05 single point with band energies (10 atoms, 45 k-points, bands at 139 k-points): 6.7 min on 16 vCPUs (AMD EPYC).", "Together these used 16 vCPU-hours."]}}